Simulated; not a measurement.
{"formula": "TlLaGeSe4", "space_group": "Pbca", "property": "point defect", "of": {"defect": "Tl vacancy"}, "method": {"name": "r²SCAN+rVV10 supercell at one k-point, searched from several starting structures in PBEsol, corrected for its size, and set against HSE06's band edges", "program": "VASP 6.6.1, with our DFT code for the band edges and the permittivity, and pydefect 0.10.1 for the correction", "known_error": "This sort of defect wasn't checked systematically, but donors' levels deeper than 0.1 eV were 0.4 eV from measured ones on average, and anion vacancies' 0.6 eV, and localised holes were up to 0.8 eV too deep; formation energies were 0.5 eV off for Schottky and Frenkel pairs, nearly all in halides, and a like calculation of neutral oxygen vacancies was 0.8 eV off."}, "notes": ["The remaining notes are on the crystal's structure and ground state.", "The gap in r²SCAN+rVV10 is typically 20 to 30% too narrow, by our tests.", "With spin–orbit coupling a gap in r²SCAN+rVV10 is usually too narrow, so it needn't be nearer the real one than the gap without."], "caution": "Some of these results are doubtful; see the notes after them.", "structure": {"cell": {"a": 7.132, "b": 19.116, "c": 11.54}, "sites": [["Tl", "8c", 0.1695, 0.1969, 0.2476], ["La", "8c", 0.2277, 0.0664, 0.8935], ["Ge", "8c", 0.2158, 0.1134, 0.5564], ["Se", "8c", 0.0331, 0.685, 0.0015], ["Se", "8c", 0.0726, 0.5844, 0.4069], ["Se", "8c", 0.0932, 0.6605, 0.7031], ["Se", "8c", 0.1232, 0.0047, 0.6411]], "relaxed_in": "r²SCAN+rVV10", "starting_structure": "a measured one from the Crystallography Open Database"}, "values": {"host_band_gap_eV": 1.99, "stable_charges": [0, -1], "further_charges_may_be_stable": true, "transition_levels": [{"charges": "0/-1", "above_valence_band_eV": 0.1, "below_conduction_band_eV": 1.89}], "formation_energy_with_fermi_level_at_valence_band_top_eV": {"0": 0.86, "-1": 0.96}, "formation_energy_with_fermi_level_in_mid_gap_eV": -0.03, "growth_for_these_energies": {"favours_the_defect": "most", "chemical_potentials_from_elements_at_0_K_eV": {"Tl": -0.9}, "in_equilibrium_with": ["solid GeSe₂ from the Materials Project", "solid LaSe₂ from the Materials Project"]}, "opposite_growth": {"chemical_potentials_from_elements_at_0_K_eV": {"Tl": -0.4}, "in_equilibrium_with": ["elemental Ge", "solid Tl₃GeSe₃ (structure by analogy)", "solid TlLa₅Se₈ from the Materials Project"], "adds_to_formation_energy_eV": 0.5}, "unpaired_electrons": {"0": 1, "-1": 0}}, "ground_state": {"method": "r²SCAN+rVV10", "program": "our DFT code", "energy_above_hull_meV_per_atom": 0, "magnetic_order": "none"}, "notes_on_the_results": {"notes": ["Charges from +1 to −1 were calculated, in a supercell of 112 atoms whose images lie 13.6 Å apart. There, at one mean-value k-point, away from Γ, VASP relaxed six defect structures with PBEsol, and then, with r²SCAN+rVV10, the best at each charge that the defect held. A relaxation stops, often at its first step in the second functional, once it is predicted to gain under 4 meV more in the first or 8 meV in the second, and that gain is counted. One that runs out of steps may have up to 50 meV left. The size correction (after Kumagai and Oba) uses a static permittivity taken as 14.4 to 19.1 by axis. In our DFT code's perturbation theory with r²SCAN a polar vibration is too near zero in frequency to fix the permittivity, and that vibration is taken as real and very soft.", "Aligned by the mean electrostatic potential, HSE06's valence-band top lies 0.20 eV below r²SCAN+rVV10's, and its conduction-band bottom 0.18 eV above r²SCAN+rVV10's, whose gap is 1.61 eV with the supercell's settings. These values leave out spin–orbit coupling, which narrows the ground state's gap by 0.13 eV. Unless it is said below, a deep level stays put while those edges move, so its depth changes by that edge's shift.", "At the level (0/−1) the hole is localised on a pair of Se that were 3.52 Å apart. Its energy is taken from the orbital that it empties, in the distorted cell with that orbital filled, since r²SCAN would spread it out, and moves with the valence-band top from r²SCAN to HSE06. In our tests holes that spread this far over their neighbours came out 0.2 to 0.3 eV too deep in a cell of the usual size. So this acceptor may really be shallow. It isn't known whether the defect can turn positive, since no starting structure put a second hole into the first one's distortion.", "At a charge of −1, its 7 nearest Se (at first 3.24 to 3.93 Å away) move by under 0.05 Å on average, its 2 nearest Tl (at first 3.57 Å away) move about 0.25 Å inwards, and its nearest Ge (at first 3.92 Å away) moves about 0.05 Å inwards. At a charge of 0 the defect has the localised hole. It is shared by two Se, which close from 3.52 to 3.36 Å and hold 28% and 13% of its orbital.", "These further numbers aren't settled. The distortion that traps the hole costs 0.23 eV, so that its light would peak at 1.66 eV.", "With the Fermi level less than 1.03 eV below the conduction-band bottom its energy is below zero, so it would form until it had pushed the Fermi level back.", "The remaining notes are on the crystal's structure and ground state.", "The ground state's band edges weren't searched for again with spin–orbit coupling, so its gap with that may be too wide."]}, "run_times": {"this_property": ["Our DFT code, r²SCAN single point (56 atoms, 6 k-points): 1.7 min on 4 vCPUs (Intel Xeon).", "Our DFT code, r²SCAN single point (56 atoms, 30 k-points): 59 s on 16 vCPUs (Intel Xeon).", "Our DFT code, r²SCAN single point with band energies, 5 runs (56 atoms): from 33 s (6 k-points, bands at 23 k-points) to 1.8 min (6 k-points, bands at 42 k-points) on 16 vCPUs, summing to 4.8 min.", "Our DFT code, HSE06 single point with band energies (56 atoms, 4 k-points, bands at 3 k-points): 17 min on 32 vCPUs (Intel Xeon).", "Our DFT code, r²SCAN DFPT Γ-point phonons, permittivity and Born charges with their ground state (56 atoms, 12 k-points, further k-points of its own for the field's response): 16 min on 16 vCPUs (Intel Xeon).", "pydefect, finite-size charge corrections, 14 runs: 2 to 8 s each on 4 vCPUs, summing to 50 s.", "Its runs, timed or not, include those on the perfect crystal, and any on an element, but not those behind its hull of competing phases."]}}